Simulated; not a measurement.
{"formula": "CuMg2InS4", "space_group": "I-42m", "property": "point defect", "of": {"defect": "interstitial H"}, "method": {"name": "HSE06 supercell at one k-point, with the atoms held where r²SCAN left them after a search in PBEsol, and corrected for its size", "program": "VASP 6.6.1, with our DFT code for the band gap and the permittivities, and pydefect 0.10.1 for the correction", "known_error": "Hydrogen's levels were 0.09 eV from measured ones on average in eight semiconductors."}, "notes": ["Charges from +1 to −1 were calculated, in a supercell of 48 atoms whose images lie 10.5 Å apart. There, at one mean-value k-point, away from Γ, VASP relaxed eleven defect structures with PBEsol, and then, with r²SCAN, the best at each charge that the defect held. A relaxation stops, often at its first step in the second functional, once it is predicted to gain under 4 meV more in the first or 8 meV in the second, and that gain is counted. One that runs out of steps may have up to 50 meV left. The size correction (after Kumagai and Oba) uses a static permittivity of 7.9 to 8.0 by axis.", "Only its likeliest places were calculated, so a lower one may have been missed. Only the nearest neighbours are listed, so longer bonds may be left out.", "The remaining notes are on the crystal's structure and ground state.", "r²SCAN puts Cu's and Ag's filled d levels too high, so such a compound's gap is typically 0.6 to 1.1 eV too narrow, and can close."], "caution": "Some of these results are doubtful; see the notes after them.", "values": {"host_band_gap_eV": 2.4, "stable_charges": [1, -1], "transition_levels": [{"charges": "+1/-1", "above_valence_band_eV": 1.68, "below_conduction_band_eV": 0.73}]}, "structure": {"cell": {"a": 5.609, "c": 11.159}, "sites": [["Cu", "2a", 0, 0, 0], ["Mg", "4d", 0, 0.5, 0.25], ["In", "2b", 0, 0, 0.5], ["S", "8i", 0.2385, 0.2385, 0.1223]], "relaxed_in": "r²SCAN", "starting_structure": "a calculated one, made by putting other elements into a structure from the Materials Project or the Crystallography Open Database and relaxing it with the learned potential PET-OMat"}, "ground_state": {"method": "r²SCAN", "program": "our DFT code", "energy_above_hull_meV_per_atom": 28, "magnetic_order": "none"}, "notes_on_the_results": {"notes": ["VASP then ran HSE06 on four of the defect's structures and on the perfect cell, with the atoms held. Those are the states that were stable in r²SCAN or might become so, and the hybrid hasn't tested any other charge. The valence-band top is the perfect cell's highest level, moved by r²SCAN's step from its k-point to the true top, and the gap of 2.4 eV is HSE06's by our DFT code.", "As the Fermi level rises through the gap, the defect's charge goes from +1 to −1. (+1/−1) lies 1.68 eV above the valence-band top and 0.73 eV below the conduction-band bottom. It takes more than one electron at once (negative U), and there the charge 0 lies 0.32 eV higher.", "Counting from the valence-band top, the study from r²SCAN's energies, in the same gap, has (+1/−1) at 1.63 eV.", "At a charge of +1, it has 1 S at 1.39 Å. At a charge of −1, it has 1 In at 1.99 Å and 2 Mg at 2.05 Å.", "HSE06 often makes so wide a gap too narrow, by a few tenths of an eV or, in the widest, by over 2 eV, so levels may lie further from one edge or both than is given, and one just inside the true gap may be missed."]}, "run_times": {"this_property": ["Our DFT code, r²SCAN single point (8 atoms, 75 k-points): 8 s on 4 vCPUs (AMD EPYC).", "Our DFT code, HSE06 single point (8 atoms, 75 k-points): 22 s on 16 vCPUs (AMD EPYC).", "Our DFT code, r²SCAN single point with band energies (8 atoms, 5×5×5 k-mesh, bands at 4 k-points): 8 s on 4 vCPUs (AMD EPYC).", "Our DFT code, r²SCAN DFPT Γ-point phonons, permittivity and Born charges with their ground state (8 atoms, 5×5×5 k-mesh, further k-points of its own for the field's response): 29 s on 16 vCPUs (AMD EPYC).", "pydefect, finite-size charge corrections, 16 runs: 2 to 3 s each on 4 vCPUs, summing to 38 s.", "Its runs, timed or not, include those on the perfect crystal, and the semilocal search for the defect's structures."]}}